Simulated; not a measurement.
{"formula": "Fr2NpF6", "space_group": "P-3m1", "property": "relaxed structure and formation energy", "method": {"name": "r²SCAN+U (U = 1 eV on Np)", "program": "dft", "known_error": "On 18 oxides and halides of Np and Pu in our tests, each left out of the fit of its elements' energies, it missed measured formation enthalpies by 0.04 eV per atom on average, but, partly against estimated enthalpies, it put some halides 0.05 to 0.27 too low."}, "notes": ["DFT took every step of the relaxation. No distortion of lower symmetry was looked for, except any that an order of spins or orbitals brings, so the crystal may be unstable against one.", "The values with spin–orbit coupling rest on a further run, with no atom moved and the spins started along c. All the others leave it out.", "The hull is built from a list of measured and predicted phases of these elements, in the same method. Most of those were relaxed by a learned potential and then loosely by DFT, which in a few left the potential's cell as it was.", "The energies of the metals with a U, and of O₂, F₂ and Cl₂, each have a shift that is fitted to measured formation enthalpies.", "In our tests on halides, partly against estimated enthalpies, the method favoured trivalent Np too much, by up to 0.25 eV per atom, which bears on the energy above the hull.", "The formation energy is relative to bcc Fr (a calculated form, as the solid has never been made), Np's fitted energy and F₂'s fitted energy.", "Our list of phases has no other structure of this formula, so none was compared.", "Nearly all the compounds of Fr from which the hull is built are copies of like elements' compounds, so a missing competing phase is likelier than usual.", "The moments on neptunium are the spins alone, without the orbital moment, which opposes the spin and is usually as large or larger. The real moments on neptunium, and their order, may be quite different, or they may vanish.", "Francium and neptunium have no stable isotopes, so this crystal is radioactive.", "The formation energy isn't corrected for spin–orbit coupling.", "In our tests on NpO₂ and PuO₂, the gap in r²SCAN+U was 0.9 to 1.4 eV too narrow (against the measured gaps in McCleskey et al., J. Appl. Phys. 113, 013515, 2013).", "With spin–orbit coupling a gap in r²SCAN+U is usually too narrow, so it needn't be nearer the real one than the gap without.", "r²SCAN+U can choose the wrong magnetic order, or give one to a crystal that really has none."], "caution": "Some of these results are doubtful; see the notes after them.", "structure": {"cell": {"a": 6.726, "c": 5.055}, "sites": [["Fr", "2d", "1/3", "2/3", 0.2996], ["Np", "1a", 0, 0, 0], ["F", "6i", 0.1573, 0.8427, 0.7688]], "relaxed_in": "r²SCAN+U (U = 1 eV on Np)", "before_relaxation": {"source": "a guess, made by putting other elements into another crystal's structure, with its cell estimated from like compounds, by learned potentials and a fit to DFT's volumes", "space_group": "P-3m1", "cell": {"a": 6.683, "c": 5.031}, "sites": [["Fr", "2d", "1/3", "2/3", 0.3008], ["Np", "1a", 0, 0, 0], ["F", "6i", 0.1614, 0.8386, 0.7676]]}}, "values": {"formation_energy_eV_per_atom": -3.564, "energy_above_hull_meV_per_atom": 0, "band_gap_eV": 2.91, "gap_is_direct": true, "least_direct_gap_eV": 2.91, "density_g_per_cm3": 6.68, "volume_Å3_per_atom": 22.01, "magnetic_order": "ferromagnetic", "kind_of_order_is_decided_in_this_method": false, "net_moment_μB_per_formula_unit": 3.0, "band_gap_with_spin_orbit_eV": 2.74, "dimensions_of_bonding": 3, "is_polar": false, "nearest_neighbours_Å": {"Np–F": 2.17, "Fr–F": 3.14}, "neighbours": {"Fr": "12 F (3 at 3.14 and 9 at 3.38 Å) [FrF₁₂ anticuboctahedron]", "Np": "6 F at 2.17 Å [NpF₆ octahedron, angles 86 to 94°]", "F": "1 Np at 2.17 Å and 4 Fr (1 at 3.14 and 3 at 3.38 Å)"}, "lowest_mixture_of_other_formulas": [{"formula": "Fr3NpF7", "space_group": "Cm", "share_of_atoms": 0.764, "formation_energy_eV_per_atom": -3.432, "structure_is_by_analogy": true}, {"formula": "FrNp3F13", "space_group": "Pmc2_1", "share_of_atoms": 0.236, "formation_energy_eV_per_atom": -3.879, "structure_is_by_analogy": true}], "energy_above_that_mixture_meV_per_atom": -26}, "notes_on_the_results": {"notes": ["The lowest orders that were compared lie within 1 meV per magnetic atom of each other, so in this method the crystal would order only below about 10 K, if at all, unless other pairs of spins couple more strongly.", "The relaxed crystal is itself among the listed phases, one built by analogy with a form of Cs₂NpF₆.", "The magnetic order is undecided, since the lowest states are too close to rank with confidence.", "Occupations of the f shells' natural orbitals, out of 1 for each spin, with U = 1 eV on Np: Np, majority 1.00 × 3, 0.12, 0.11 × 2, 0.00 and minority 0.10, 0.09 × 2, 0.03 × 3, 0.00. These 5f orbitals are found without spin–orbit coupling, which would mix them, so the real states are combinations of them.", "The electrons with a U may settle in several states, and this is the lowest that a search found in this cell.", "The band gap is direct, at A. Both edges of the gap belong to the majority spin. The conduction bands are as low at H, to within 0.01 eV."]}, "run_times": {"relaxation_and_ground_state": ["r²SCAN+U single point, 18 runs: from 17 s (9 atoms, 60 k-points, light settings) to 94 s (9 atoms, 384 k-points, spin-polarised) on 4 vCPUs (Intel Xeon), summing to 13 min.", "r²SCAN+U single point, 4 runs (36 atoms, spin-polarised): from 42 s (24 k-points, light settings) to 2.8 min (96 k-points) on 16 vCPUs (Intel Xeon), summing to 5.5 min.", "r²SCAN+U search for the lowest filling of the orbitals, 2 runs (9 atoms, 18 k-points, spin-polarised, light settings): 12 s to 2.9 min each on 4 vCPUs (Intel Xeon).", "r²SCAN+U relaxation (9 atoms, 60 k-points, spin-polarised, 5 steps): 1.8 min on 4 vCPUs (Intel Xeon).", "r²SCAN+U single point with band energies, 2 runs (9 atoms, 384 k-points, spin-polarised): 13 s (bands at 35 k-points) and 30 s (bands at 50 k-points) on 16 vCPUs.", "r²SCAN+U single point with band energies (9 atoms, 36 k-points, bands at 12 k-points, spin-polarised): 34 s on 4 vCPUs (Intel Xeon).", "r²SCAN+U+SOC single point with band energies (9 atoms, 36 k-points, bands at 12 k-points): 2.6 min on 4 vCPUs (Intel Xeon).", "r²SCAN+U+SOC single point with band energies (9 atoms, 36 k-points, with a search for the band edges over many further k-points): 2.0 min on 16 vCPUs (Intel Xeon).", "Together these used 3.6 vCPU-hours."]}}